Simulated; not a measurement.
{"series": "Zn in the voids of amorphous Ta–Si–N with about 2.5 to 3 Ta to each Si", "what_changes": "the share of N", "about": "These values are gathered from the members' own records, and the series may have further members that aren't given here. A pair of members is compared in the methods that have both. The methods disagree on it if two put it in opposite orders, each by more than any stated margin, and it's otherwise too close to tell if one is within that margin. Signs are counted likewise. A percentage is null where the mean size is within the margin. Agreement between methods doesn't show that they're right.", "quantities": [{"quantity": "the mean solution energy of an extra atom that was put into a void, against its element, in eV", "methods_and_checks": ["Plane-wave PAW DFT, on paths that a learned potential proposed, in cells of 100 to 120 atoms that learned potentials quenched. The other methods are single points on them, and PBEsol's and RPBE's are scaled to their own volumes. This missed its check. It rests on three loose measurements of Cu's activation energy, with a mark of 25% on average. The last probably includes the energy of solution, and our mean top over the element is 58% under it. We found no value that we could use for amorphous Ta–N, Ta–Si–N, Ti–Si–N, W–N or a carbide. In 32 scored cases in metallic glasses the same barrier was on average 53% off, and too low in all. So these single hops' barriers and rates shouldn't be taken for those of long-range diffusion. No solution energy was checked. Sites differ, so in nitrides and carbides a case's mean solution energy has a standard error of about 0.24 eV (34% of its typical size), and its mean barrier one of 0.23 eV (18%). In other hosts those are 0.16 eV (26%) and 0.18 eV (16%)."]}, {"quantity": "the mean barrier of the lowest single hop that was found from where it came to rest, in eV", "methods_and_checks": ["Plane-wave PAW DFT, on paths that a learned potential proposed, in cells of 100 to 120 atoms that learned potentials quenched. The other methods are single points on them, and PBEsol's and RPBE's are scaled to their own volumes. This missed its check. It rests on three loose measurements of Cu's activation energy, with a mark of 25% on average. The last probably includes the energy of solution, and our mean top over the element is 58% under it. We found no value that we could use for amorphous Ta–N, Ta–Si–N, Ti–Si–N, W–N or a carbide. In 32 scored cases in metallic glasses the same barrier was on average 53% off, and too low in all. So these single hops' barriers and rates shouldn't be taken for those of long-range diffusion. No solution energy was checked. Sites differ, so in nitrides and carbides a case's mean solution energy has a standard error of about 0.24 eV (34% of its typical size), and its mean barrier one of 0.23 eV (18%). In other hosts those are 0.16 eV (26%) and 0.18 eV (16%)."], "members": [{"member": "amorphous Ta₇₅Si₂₅", "note": "Its record has doubts on 1 of 6 places.", "r²SCAN": 0.73, "PBEsol": 0.72, "RPBE": 0.67}, {"member": "amorphous Ta₅₀Si₂₀N₃₀", "note": "In 3 of 6 places it took a host atom's site. Its record has doubts on 1 of 6 places.", "r²SCAN": 1.14, "PBEsol": 1.14, "RPBE": 1.07}, {"member": "amorphous Ta₃₆Si₁₄N₅₀", "note": "Its record has doubts on 4 of 6 places.", "r²SCAN": 1.26, "PBEsol": 1.14, "RPBE": 1.09}], "agreement": {"margin": 0.05, "all methods": {"on_each_member's_sign": {"agree": 3, "disagree": 0}, "on_each_pair's_order": {"agree": 2, "disagree": 0, "too_close_to_tell": 1}}, "PBEsol against r²SCAN": {"on_each_member's_sign": {"agree": 3, "disagree": 0}, "on_each_pair's_order": {"agree": 2, "disagree": 0, "too_close_to_tell": 1}, "mean_difference": -0.0433, "mean_absolute_difference_as_percent_of_the_mean_size": 4.2, "mean_absolute_difference_in_changes_between_members_as_percent_of_their_mean_size": 22.6}, "RPBE against r²SCAN": {"on_each_member's_sign": {"agree": 3, "disagree": 0}, "on_each_pair's_order": {"agree": 2, "disagree": 0, "too_close_to_tell": 1}, "mean_difference": -0.1, "mean_absolute_difference_as_percent_of_the_mean_size": 9.6, "mean_absolute_difference_in_changes_between_members_as_percent_of_their_mean_size": 20.8}}}, {"quantity": "the mean energy at that hop's top, against the guest's element, in eV", "methods_and_checks": ["Plane-wave PAW DFT, on paths that a learned potential proposed, in cells of 100 to 120 atoms that learned potentials quenched. The other methods are single points on them, and PBEsol's and RPBE's are scaled to their own volumes. This missed its check. It rests on three loose measurements of Cu's activation energy, with a mark of 25% on average. The last probably includes the energy of solution, and our mean top over the element is 58% under it. We found no value that we could use for amorphous Ta–N, Ta–Si–N, Ti–Si–N, W–N or a carbide. In 32 scored cases in metallic glasses the same barrier was on average 53% off, and too low in all. So these single hops' barriers and rates shouldn't be taken for those of long-range diffusion. No solution energy was checked. Sites differ, so in nitrides and carbides a case's mean solution energy has a standard error of about 0.24 eV (34% of its typical size), and its mean barrier one of 0.23 eV (18%). In other hosts those are 0.16 eV (26%) and 0.18 eV (16%)."], "members": [{"member": "amorphous Ta₇₅Si₂₅", "note": "Its record has doubts on 1 of 6 places.", "r²SCAN": 1.94, "PBEsol": 1.85, "RPBE": 1.95}, {"member": "amorphous Ta₅₀Si₂₀N₃₀"}, {"member": "amorphous Ta₃₆Si₁₄N₅₀", "note": "Its record has doubts on 4 of 6 places.", "r²SCAN": 2.09, "PBEsol": 1.77, "RPBE": 2.11}]}]}